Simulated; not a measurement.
{"formula": "MnPt3", "space_group": "Pm-3m", "property": "surface energy and work function", "of": {"face": "(1 1 1)", "termination": "MnPt3, with MnPt3 at 2.26 Å beneath it as cut"}, "method": {"name": "r²SCAN on a slab", "program": "dft", "known_error": "In our r²SCAN tests on four faces of Fe and Ni, work functions were 0.25 to 1.0 eV too low, and Fe's mean surface energy matched measurement; other magnets' are untested."}, "notes": ["The slab was started in the crystal's magnetic order, and no other was tried at the face.", "The surface stress is rough: in our test on one face of a metal, it went from 0.8 to 1.9 N/m with the mesh and the thickness.", "The moments are sizes, for each element's outermost atoms, however deep those lie. Each is within a sphere whose radius is about 0.4 of its atom's shortest bond, so a change in that bond at the face changes the value by that alone.", "The cut breaks 22.7 Mn–Pt (2.76 Å) and 22.7 Pt–Pt (2.76 Å) bonds per nm², for the two new faces together.", "The slab is bare and stoichiometric. A learned potential (PET-OMat) chose its cut and starting positions, from which r²SCAN relaxed it. A reconstruction may have been missed, and no other thickness was tried.", "The values leave out spin–orbit coupling.", "The remaining notes are on the crystal's structure and ground state.", "r²SCAN can give a metal moments that are too large, or that the real one lacks, and can choose the wrong order."], "caution": "The crystal's structure or ground state is in some doubt; see the notes after the results.", "structure": {"cell": {"a": 3.909}, "sites": [["Mn", "1a", 0, 0, 0], ["Pt", "3c", 0, 0.5, 0.5]], "relaxed_in": "r²SCAN", "starting_structure": "a measured one from the Crystallography Open Database", "slab": {"atoms": 20, "thickness_A": 11.3, "surface_cell": {"a": 5.53, "b": 5.53, "gamma": 60.0}}}, "values": {"surface_energy_J_per_m2": 1.79, "work_function_eV": 5.14, "tensile_surface_stress_averaged_over_directions_N_per_m": 2.9, "outer_atoms_move_out_from_slab_middle_A": {"Mn": 0.04, "Pt": -0.02}, "moment_within_spheres_of_topmost_atoms_μB": {"Mn": 4.25}, "their_moment_within_spheres_in_the_crystal_μB": {"Mn": 4.06}}, "ground_state": {"method": "r²SCAN", "program": "dft", "energy_above_hull_meV_per_atom": 0, "magnetic_order": "ferromagnetic"}, "notes_on_the_results": {"notes": ["The remaining notes are on the crystal's structure and ground state.", "Learned potentials relaxed some other structures of this formula and put them higher, and DFT didn't calculate them, so one may still be lower."]}, "run_times": {"this_property": ["The learned potential PET-OMat, first guess at the structure, which DFT may not use (4 atoms): 10 s on 4 vCPUs (AMD EPYC).", "The learned potential PET-OMat, screening and relaxations of candidate slabs, 3 runs (at most 96 atoms): from 22 s (1 face) to 73 s (8 faces) on 16 vCPUs (Intel Xeon), summing to 2.0 min.", "r²SCAN relaxation in a fixed cell, 4 runs (spin-polarised, cell with vacuum): from 40 s (20 atoms, 49 k-points, 4 steps) to 11 min (32 atoms, 35 k-points, 4 steps) on 16 vCPUs (AMD EPYC), summing to 17 min.", "r²SCAN single point, 5 runs (spin-polarised): from 23 s (20 atoms, 100 k-points, cell with vacuum) to 6.5 min (32 atoms, 70 k-points, cell with vacuum) on 16 vCPUs (AMD EPYC), summing to 11 min.", "r²SCAN single point, 3 runs (4 atoms, spin-polarised): from 38 s (3,332 k-points) to 1.9 min (3,360 k-points) on 4 vCPUs (AMD EPYC), summing to 4.0 min.", "Together these used 8.3 vCPU-hours.", "These runs were for 4 cuts of its faces together."]}}